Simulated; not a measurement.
{"material": "rutile TiO₂, as a (001) film at −3% biaxial strain", "wanted": "its permittivity, soft modes and gap, as a capacitor's dielectric", "series": ["rutile TiO₂, as a (hkl) film at −3% biaxial strain: the film's plane changes", "rutile TiO₂, as a (001) film under biaxial strain: the strain changes"], "method": "Plane-wave PAW DFT in VASP 6.6.1 (a patched build, r10), at 0 K and without spin, in a neutral periodic cell, Ti₈O₁₆. It has a cutoff of 600 eV, mostly the GW potentials, a correction for Pulay stress, and 16 k-points, moved a quarter of a step off Γ. The learned potential PET-MAD searched for distortions from 33 shaken starts, and PBEsol relaxed its lowest minimum. Each functional relaxed the atoms and the lattice itself, and went on downhill wherever a vibration at Γ was unstable, alone or with a strain, whose stiffness was taken from the learned potential. So only distortions with this cell's period were tried. The film is a bulk cell with no surfaces, which can stretch and shear out of its plane. Its strain is counted from the stress-free cell's lattice in the same functional, made tetragonal at its own volume, and is positive in tension. Force constants are by central differences: along all 69 directions in PBEsol, and along the soft and polar ones (13 in r²SCAN+rVV10 and 13 in the LDA) in the others, with PBEsol's between the rest. Optical permittivities and Born charges are by perturbation theory, which VASP doesn't have for meta-GGAs. So each permittivity that is labelled r²SCAN+rVV10 has that functional's structure and forces, but PBEsol's optical part and Born charges on that structure. For fields of 1 MV/cm, the atoms are relaxed at fixed strain under the field's forces on their zero-field Born charges, with the symmetry that the field leaves. Gaps are on a finer mesh through Γ. A hybrid's is for the r²SCAN+rVV10 structure, as PBEsol's gap there plus the hybrid's change from it on a coarse mesh. The dielectric-dependent hybrid is PBE0 with its share of exact exchange set to 1 over PBEsol's mean optical permittivity there.", "definitions": "Permittivities are relative and at fixed strain, for one domain with classical ions at 0 K, and have no part from moving walls, hopping defects or carriers. a, b and c are the conventional axes of the ideal rutile structure, as this cell deforms them. Where it shears them, values along a, b and c are along the three perpendicular directions that lie nearest to them. A mean is a third of the trace. A numerical range is for every force constant being 0.1 eV/Å² stiffer or softer, and a permittivity is given as over a value where a direction that carries a dipole is too flat to resolve. The permittivity between two fields is the change in electric displacement over the change in field, each applied to the relaxed cell. An axis's soft mode is the lowest transverse vibration that gives at least a tenth of the ions' permittivity along it, or else the one that gives most. Where several give about a tenth, a slight change in the forces can change which that is. Even with no strain, a film's plane can split equal vibrations, and so their share. A negative frequency is an imaginary one. A polar distortion is one that allows a polarisation which the ions on their ideal sites wouldn't, and may be only a dopant's off-centring. Shifts are from the nearest ideal sites, less the anions' mean shift. Their polarisation has no part from the electrons, and includes that of the atoms that move around a dopant or vacancy, which isn't ferroelectricity. Space groups hold within 0.012 Å, and coordinations are Hoppe's effective ones. A cell's framework is the bonds of the cations on Ti's sites, up to 1.3 times each one's mean length. The cell counts as its phase while it keeps most of the ideal framework's bonds, gains few others, and keeps roughly its shape, so it may be tilted, distorted, or rebuilt around a dopant.", "known_errors": ["Against measurements, where the first method is judged by marks that were set beforehand. In these checks alone, a cell with any polar distortion counts as having a 1/ε of 0, since none of the measured crystals is ferroelectric.", "1/ε of rutile, anatase, SnO₂ and GeO₂ at room temperature, in r²SCAN+rVV10, PBEsol and the LDA: 7 values are off by a mean 27%, 31% and 21%, or with signs −23%, −31% and −19% (mark 20%). That misses.", "1/ε of rutile, titanates and BaZrO₃ under 50 K, in r²SCAN+rVV10, PBEsol and the LDA: 6 values are off by a mean 32%, 49% and 31%, or with signs −27%, −49% and −2.7% (mark 20%). That misses.", "1/ε between undoped oxides or their axes, in r²SCAN+rVV10, PBEsol and the LDA: 20 changes are off by 23%, 24% and 26% of their mean size (mark 50%); the sign is right in 20, 20 and 20 of 20 (mark 80%). That passes. Scored again afterwards, with each polar cell's own permittivity: 20 changes are off by 24%, 26% and 26% of their mean size; the sign is right in 20, 19 and 20 of 20.", "Anatase's soft mode under strain, with no measurement on strained rutile, in r²SCAN+rVV10, PBEsol and the LDA: 3 changes are off by 113%, 121% and 62% of their mean size (mark 50%); the sign is right in 3, 3 and 3 of 3 (mark 100%). That misses.", "SrTiO₃'s permittivity between ±1 MV/cm at room temperature, from a fit that is probably extrapolated, and which of two directions in rutile a field lowers more, in r²SCAN+rVV10, PBEsol and the LDA: 1 value is off by 39%, 54% and 17%, or with signs 39%, 54% and 17% (mark 30%); the sign is right in 1, 1 and 1 of 1 (mark 100%). That misses.", "Undoped oxides' soft modes at room temperature, in r²SCAN+rVV10, PBEsol and the LDA: 11 values are off by a mean 17%, 27% and 15%, or with signs −14%, −27% and −9% (mark 15%). That misses.", "Lattice constants from rutile to RuO₂, IrO₂ and SnO₂, in r²SCAN+rVV10, PBEsol and the LDA: 6 changes are off by 10%, 17% and 16% of their mean size (mark 20%); the sign is right in 6, 6 and 6 of 6 (mark 100%). That passes.", "Undoped oxides' lattice constants at room temperature, in r²SCAN+rVV10, PBEsol and the LDA: 12 values are off by a mean 0.2%, 0.3% and 1.2%, or with signs −0.2%, −0.3% and −1.2% (mark 0.5%). That passes.", "Undoped oxides' optical permittivity, which for the first method is PBEsol's on its structure, in r²SCAN+rVV10, PBEsol and the LDA: 7 values are off by a mean 15%, 16% and 15%, or with signs 15%, 16% and 15% (mark 10%). That misses.", "Undoped oxides' gaps, mostly optical ones, in HSE06, the dielectric-dependent hybrid, r²SCAN+rVV10, PBEsol and the LDA: 18 values are off by a mean 8%, 6%, 29%, 42% and 40%, or with signs −2.6%, 3.0%, −29%, −42% and −40% (mark 10%); 11 changes are off by 38%, 20%, 38%, 48% and 43% of their mean size (mark 50%); the sign is right in 10, 11, 10, 9 and 10 of 11 (mark 80%). That passes.", "Undoped rutile TiO₂ is much too soft here. Its permittivity in r²SCAN+rVV10 is about 270 along a and 440 along c, against a measured 90 and 167 at room temperature, and 115 and 251 at 4 K (Samara and Peercy). So it probably turns polar too readily with strain or dopants. In PBEsol even the stress-free crystal distorts, by its vibration at (½, ½, ¼), which the real one doesn't.", "A ferroelectric cell's permittivity is that of one frozen domain. So a dopant or strain that makes it more polar can lower it here, and yet raise it at room temperature, by bringing the Curie point nearer. No such permittivity has a check against measurements.", "A finer k-mesh moved a soft mode's force constant by up to 0.1 eV/Å² in rutile, anatase and SrTiO₃, which is about 3% of a permittivity of 100, and 30% of one of 1,000. Equivalent axes can differ by as much. Four cases were repeated whole on finer meshes, which moved their gaps by under 1%.", "In the first 63 repeats in Quantum ESPRESSO, with other potentials, PBEsol's 1/ε differed by a median 3%. Soft crystals differed more: KTaO₃'s permittivity was about 330 here and 2,500 there, and BaO's 109 and 75.", "The learned potential slightly favours polar forms. Of the first 135 cells that were searched again from another seed, two ended lower, by 1 and 4 meV per formula unit. "], "static_permittivity_normal_to_the_film": {"r²SCAN+rVV10": 239, "PBEsol": 376, "LDA": 202}, "static_permittivity_along_a_b_c": {"r²SCAN+rVV10": [155, 155, 239], "PBEsol": [201, 201, 376], "LDA": [143, 143, 202]}, "mean_static_permittivity": {"r²SCAN+rVV10": 183, "PBEsol": 259, "LDA": 162}, "optical_permittivity_along_a_b_c": {"PBEsol on the r²SCAN+rVV10 structure": [7.69, 7.69, 8.64], "PBEsol": [7.65, 7.65, 8.65], "LDA": [7.72, 7.72, 8.67]}, "normal to the film": {"static_permittivity's_numerical_range": {"r²SCAN+rVV10": [229, 250], "PBEsol": [352, 405], "LDA": [195, 209]}, "permittivity_between_fields_of_±1_MV_per_cm": {"r²SCAN+rVV10": 215, "PBEsol": 290, "LDA": 190}, "polarisation_gained_in_each_field_uC_per_cm2": {"r²SCAN+rVV10": [18.96, 18.96], "PBEsol": [25.58, 25.58], "LDA": [16.7, 16.7]}, "energy_stored_in_each_field_J_per_cm3": {"r²SCAN+rVV10": [8.99, 8.99], "PBEsol": [11.35, 11.35], "LDA": [8.09, 8.09]}}, "soft_mode_along_a_b_c_per_cm": {"r²SCAN+rVV10": [147, 147, 144], "PBEsol": [128, 128, 115], "LDA": [150, 150, 160]}, "its_share_of_the_ions'_permittivity": {"r²SCAN+rVV10": [0.95, 0.95, 1.0], "PBEsol": [0.96, 0.96, 1.0], "LDA": [0.94, 0.94, 1.0]}, "the_cell's_lowest_and_highest_optical_vibration_per_cm": {"PBEsol": [48, 850]}, "gap_eV": {"r²SCAN+rVV10": 2.27, "PBEsol": 1.88, "LDA": 1.87, "HSE06": 3.5, "dielectric-dependent hybrid": 3.05}, "dielectric-dependent_hybrid's_share_of_exact_exchange": 0.125, "space_group": {"r²SCAN+rVV10": "P4_2/mnm", "PBEsol": "P4_2/mnm", "LDA": "P4_2/mnm"}, "a_b_c_A": {"r²SCAN+rVV10": [4.446, 4.446, 3.016], "PBEsol": [4.455, 4.455, 3.004], "LDA": [4.415, 4.415, 2.985]}, "angles_deg": {"r²SCAN+rVV10": [90.0, 90.0, 90.0], "PBEsol": [90.0, 90.0, 90.0], "LDA": [90.0, 90.0, 90.0]}, "volume_per_formula_unit_A3": {"r²SCAN+rVV10": 29.81, "PBEsol": 29.81, "LDA": 29.09}, "mean_polar_shift_of_Ti_along_a_b_c_A": {"r²SCAN+rVV10": [0.0, 0.0, 0.0], "PBEsol": [0.0, 0.0, 0.0], "LDA": [0.0, 0.0, 0.0]}, "as_a_film": {"normal_along_a_b_c": [0.0, 0.0, 1.0], "mean_stress_in_the_plane_GPa": {"r²SCAN+rVV10": -13.0, "PBEsol": -12.0, "LDA": -13.1}, "energy_over_the_stress-free_cell_meV_per_formula_unit": {"r²SCAN+rVV10": 72.1, "PBEsol": 66.5, "LDA": 70.9}}, "what_explains_them_in_r²SCAN+rVV10": {"by_element": {"Ti": {"mean_bond_A": 1.935, "shortest_bond_A": 1.912, "coordination": 6.0, "largest_shift_A": 0.0, "mean_PBEsol_born_charge_along_a_b_c_e": [6.6, 6.6, 7.48]}, "O": {"largest_shift_A": 0.01, "mean_PBEsol_born_charge_along_a_b_c_e": [-3.3, -3.3, -3.74]}}, "framework's_bonds": {"ideal": 48, "lost": 0, "new": 0}, "valence_edge": {"over_the_mean_potential_at_the_oxygen_cores_eV": 122.85, "elements'_shares": {"O": 1.0}}, "conduction_edge": {"over_the_mean_potential_at_the_oxygen_cores_eV": 125.11, "elements'_shares": {"Ti": 0.97}}}, "changes": {"from": "rutile TiO₂, as a (001) film at 0% biaxial strain", "1000 over the static permittivity normal to the film": {"r²SCAN+rVV10": 1.9, "PBEsol": 1.6, "LDA": 2.0, "methods_agree_on_the_sign": "yes"}, "1000 over the mean static permittivity": {"r²SCAN+rVV10": 2.4, "PBEsol": 1.9, "LDA": 2.1, "methods_agree_on_the_sign": "yes"}, "the permittivity between fields of ±1 MV/cm normal to the film": {"r²SCAN+rVV10": -89.0, "PBEsol": -125.0, "LDA": -82.0, "methods_agree_on_the_sign": "yes"}, "the gap, in eV": {"r²SCAN+rVV10": 0.06, "PBEsol": 0.01, "LDA": 0.03, "HSE06": 0.1, "dielectric-dependent hybrid": 0.05, "methods_agree_on_the_sign": "too close to tell"}}, "wholly_in_r²SCAN+rVV10": {"method": "The same structure and force constants, with r²SCAN+rVV10's own optical permittivity and Born charges, from finite fields on a k-mesh of their own. In tests in PBEsol, such meshes made the optical permittivity 2 to 3% too low.", "static_permittivity_along_a_b_c": [146, 146, 222], "optical_permittivity_along_a_b_c": [6.55, 6.55, 7.48]}, "r²SCAN+rVV10_structure": {"cell_A": [[4.446, 4.446, 0.0], [4.446, -4.446, 0.0], [-4.446, 0.0, -6.032]], "fractional_positions": {"Ti": "0.3750 0.8750 0.7500; 0.1250 0.6250 0.2500; 0.8750 0.3750 0.7500; 0.2500 0.2500 0.5000; 0.6250 0.1250 0.2500; 0.0000 0.0000 0.0000; 0.7500 0.7500 0.5000; 0.5000 0.5000 0.0000", "O": "0.3750 0.1790 0.7500; 0.3750 0.5710 0.7500; 0.0540 0.7500 0.5000; 0.4460 0.7500 0.5000; 0.1250 0.3210 0.2500; 0.1250 0.9290 0.2500; 0.1960 0.5000 0.0000; 0.8750 0.0710 0.7500; 0.8750 0.6790 0.7500; 0.5540 0.2500 0.5000; 0.9460 0.2500 0.5000; 0.6250 0.4290 0.2500; 0.3040 0.0000 0.0000; 0.6960 0.0000 0.0000; 0.6250 0.8210 0.2500; 0.8040 0.5000 0.0000"}}, "run_times": ["a search with the learned potential PET-MAD, 2 runs (24 atoms): 63 to 67 s each on 16 vCPUs (AMD EPYC).", "PBEsol relaxation in VASP, 6 runs (24 atoms): 198 to 577 s each on 16 vCPUs (AMD EPYC, Intel Xeon).", "PBEsol forces on displaced atoms in VASP, 9 runs (24 atoms): 512 to 931 s each on 16 vCPUs (AMD EPYC, Intel Xeon).", "r²SCAN+rVV10 relaxation in VASP, 2 runs (24 atoms): 659 to 1,492 s each on 16 vCPUs (AMD EPYC).", "PBEsol permittivity and Born charges by perturbation theory in VASP, 3 runs (24 atoms): 868 to 1,226 s each on 16 vCPUs (AMD EPYC).", "r²SCAN+rVV10 forces on displaced atoms in VASP, 4 runs (24 atoms): 659 to 834 s each on 16 vCPUs (AMD EPYC, Intel Xeon).", "r²SCAN+rVV10 relaxation under constant forces in VASP (24 atoms): 1,338 s on 16 vCPUs (AMD EPYC).", "r²SCAN+rVV10 levels on a fine mesh in VASP (24 atoms): 383 s on 16 vCPUs (AMD EPYC).", "PBEsol relaxation under constant forces in VASP (24 atoms): 372 s on 16 vCPUs (AMD EPYC).", "PBEsol levels on a fine mesh in VASP, 3 runs (24 atoms): 151 to 295 s each on 16 vCPUs (AMD EPYC).", "LDA relaxation in VASP, 2 runs (24 atoms): 430 to 877 s each on 16 vCPUs (AMD EPYC).", "LDA forces on displaced atoms in VASP, 2 runs (24 atoms): 286 to 368 s each on 16 vCPUs (AMD EPYC, Intel Xeon).", "LDA permittivity and Born charges by perturbation theory in VASP (24 atoms): 788 s on 16 vCPUs (AMD EPYC).", "LDA relaxation under constant forces in VASP (24 atoms): 415 s on 16 vCPUs (AMD EPYC).", "LDA levels on a fine mesh in VASP (24 atoms): 263 s on 16 vCPUs (AMD EPYC).", "HSE06 single point in VASP, 2 runs (24 atoms): 492 to 667 s each on 32 vCPUs (AMD EPYC).", "dielectric-dependent hybrid single point in VASP (24 atoms): 644 s on 32 vCPUs (AMD EPYC).", "r²SCAN+rVV10 permittivity and Born charges in finite fields in VASP (24 atoms): 1,170 s on 32 vCPUs (AMD EPYC)."]}